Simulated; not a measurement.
{"fragment": "SiF3N(CH3)2", "formula": "SiC2H6NF3", "face": "NbSi₂(10-12)", "about": "Part of a network of reactions for the thermal atomic layer deposition of NbSi2 on itself. The slab was cut from the crystal at rev-vdW-DF2's lattice (a = 4.810, c = 6.607 Å), and is 7.6 Å thick, with its lowest 52% of atoms held and Si outermost. In rev-vdW-DF2 it had the lowest surface energy, by only 1 to 3%, of 24 endings of 6 low-index faces that aren't polar, each in its smallest cell, at chemical potentials midway between those of the film's equilibria with its two neighbouring solids. In rev-vdW-DF2's tests of this slab with Cl, CO and an adatom, a finer k-mesh than the energies' moved an energy of adsorption by up to 0.006 eV (0.5%), a wider cell (where the site was the same) by 0.01 eV (1.0%), and more held layers by 0.03 eV (2.5%), where the percentages are of those energies' mean size.", "method": "Plane-wave PAW DFT. rev-vdW-DF2 made the structures and vibrations, from starts that learned potentials proposed, and r²SCAN+rVV10, optB88-vdW and RPBE are single points on those structures. optB88-vdW is close kin to rev-vdW-DF2, so their agreement shows little, and RPBE has no dispersion, so it binds large fragments too weakly. A star marks what is adsorbed. Each fragment is alone in its cell on a clean face, where a film that grows is crowded and rough. Energies are electronic, with no zero-point energy unless they say so. The slab is Nb27Si60, with its lowest 45 atoms held, in a cell of 1.53 nm² by 25 Å, with a dipole correction. Its k-mesh is 2×2 shifted for structures and 3×3 shifted for energies, which are extrapolated from a Gaussian smearing of 0.2 eV. Each energy had a search for lower electronic states. rev-vdW-DF2's also tested for a magnet, and the other methods have spin only where it found one. Free molecules and solids were relaxed in rev-vdW-DF2 too, in cells and meshes of their own, and each method has one cutoff for them and the slab. Atoms count as bonded within 1.22 times the sum of their covalent radii plus 0.1 Å, and hollows of different stacking aren't told apart. Wavenumbers are with the slab held still, so by the reduced mass the stretch of a bond to one of its atoms is too low, by up to about half where that atom is much the lighter.", "search": "The learned potential PET-MAD relaxed 112 starts, which were made by bringing the free molecule down onto the face, so a form that lies behind a barrier isn't among them. It then tried 96 changes to the lowest. Another learned potential relaxed 144 more starts. DFT relaxed 5 of the proposed structures.", "known_errors": ["Against 9 binding energies of H, O and small molecules on Ru, Rh and Ir, derived from measurements, the mean absolute error was 0.33 eV (29% of the mean size) in rev-vdW-DF2, 0.49 (43%) in r²SCAN+rVV10, 0.33 (29%) in optB88-vdW and 0.29 (25%) in RPBE. In rev-vdW-DF2, all of them were too strong. RPBE's error is mostly that of NH₃ and two alkanes, which it binds too weakly or not at all. In rev-vdW-DF2, 7 differences between them of over 0.2 eV (0.61 on average) were 25% off, and 100% had the right sign. So rev-vdW-DF2 missed our pass mark (0.2 eV and 25%, with differences under 50% off and 85% right in sign). Trends between faces are barely tested. No measured case had a halogen, a precursor or a large ligand, or was on Mo or a compound.", "A random 75 early fragments were searched again, about three times as hard and from another seed. In rev-vdW-DF2 that found a state over 0.1 eV lower (3% of a mean formation energy) in 6 of them, by at most 0.8 eV. The larger ones among them had had about 50 to 65 starts on PET-MAD, where later ones have 112."], "adsorption_energy_eV": {"reaction": "SiF3N(CH3)2(g) → SiF3N(CH3)2*", "rev-vdW-DF2": -0.57, "r²SCAN+rVV10": -0.62, "optB88-vdW": -0.66, "RPBE": 0.3, "range": "0.96 eV, 179% of their mean size (0.09 eV without RPBE)", "signs": "differ, but only by RPBE's"}, "formation_energy_eV": {"reaction": "2 CH4(g) + NH3(g) + SiH4(g) + 3 HF(g) → SiF3N(CH3)2* + 6 H2(g)", "rev-vdW-DF2": -3.14, "r²SCAN+rVV10": -3.27, "optB88-vdW": -3.44, "RPBE": -1.34, "range": "2.10 eV, 75% of their mean size (0.30 eV without RPBE)", "signs": "agree"}, "desorption": {"about": "Whole, by detailed balance with an ideal gas, assuming that every collision sticks with no barrier, on 15 sites a nm². It may react sooner. The adsorbate's atoms vibrate harmonically on a rigid slab, with imaginary modes and those under 50 cm⁻¹ raised to that, which understates the entropy of what is loosely bound.", "°C": [200, 300, 400], "rev-vdW-DF2_zero_point_change_on_adsorbing_eV": 0.02, "free_energy_of_adsorption_at_10_Pa_eV": {"rev-vdW-DF2": [0.73, 0.99, 1.24], "r²SCAN+rVV10": [0.68, 0.94, 1.19], "optB88-vdW": [0.64, 0.9, 1.16]}, "log10_rate_constant_per_s": {"rev-vdW-DF2": [11.6, 12.5, 13.1], "r²SCAN+rVV10": [11.1, 12.1, 12.7], "optB88-vdW": [10.7, 11.7, 12.4], "range": [0.9, 0.8, 0.7]}, "unbound_at_this_structure_or_too_weakly_bound_for_a_rate_in": ["RPBE"]}, "in_rev-vdW-DF2": {"bonded": "no bond to the slab", "bonds_to_the_slab_Å": "none, and the nearest contact is 2.49 Å", "own_bonds_Å": {"C1–N5": 1.48, "N5–C6": 1.48, "N5–Si10": 1.73, "Si10–F11": 1.59, "Si10–F12": 1.58, "Si10–F13": 1.58}, "bader_charge_e": 0.0, "bader_charges_e": {"C1": 0.28, "N5": -1.44, "C6": 0.28, "Si10": 3.25, "F11": -0.84, "F12": -0.85, "F13": -0.85}, "work_function_eV": {"clean": 4.98, "with_it": 4.49}, "largest_move_of_a_slab_atom_Å": 0.12, "wavenumbers_cm-1": "18 34 40 49 56 68 157 172 191 234 238 271 275 315 380 397 406 638 827 936 938 968 1024 1079 1111 1136 1243 1391 1416 1426 1437 1441 1457 2909 2912 2969 2973 3019 3022", "poses_and_their_eV_above_it_on_the_structures_mesh": [["no bond to the slab", 0.0], ["no bond to the slab", 0.02]], "structure_Å": "C1 0.00 0.00 2.83; H2 -0.65 0.69 2.27; H3 1.04 0.21 2.55; H4 -0.13 0.18 3.91; N5 -0.36 -1.39 2.47; C6 -1.76 -1.70 2.87; H7 -1.90 -1.57 3.96; H8 -2.44 -1.01 2.34; H9 -2.02 -2.72 2.58; Si10 0.80 -2.58 2.96; F11 0.96 -2.61 4.54; F12 0.32 -4.01 2.51; F13 2.21 -2.23 2.36"}, "run_times": ["a search for a fragment's poses with the learned potential PET-MAD (100 atoms): 703 s on 16 vCPUs (AMD EPYC).", "relaxations with a learned potential, and not DFT (100 atoms): 23 s on one shared H100.", "rev-vdW-DF2 relaxation of a slab, 6 runs (87 to 100 atoms): 33 to 920 s each on 16 vCPUs (AMD EPYC, Intel Xeon).", "rev-vdW-DF2 single point on a slab, with a search for lower electronic states, 3 runs (87 to 100 atoms): 16 to 202 s each on 16 vCPUs (AMD EPYC).", "r²SCAN+rVV10 single point on a slab, with a search for lower electronic states, 2 runs (87 to 100 atoms): 89 to 120 s each on 16 vCPUs (AMD EPYC).", "optB88-vdW single point on a slab, with a search for lower electronic states, 2 runs (87 to 100 atoms): 48 to 205 s each on 16 vCPUs (AMD EPYC, Intel Xeon).", "RPBE single point on a slab, with a search for lower electronic states, 2 runs (87 to 100 atoms): 24 to 112 s each on 16 vCPUs (AMD EPYC, Intel Xeon).", "rev-vdW-DF2 force constants of an adsorbate by finite differences in the DFT code, 3 runs (100 atoms): 329 to 549 s each on 16 vCPUs (AMD EPYC, Intel Xeon)."]}